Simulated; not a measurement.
{"fragment": "Cl", "formula": "Cl", "covered_by": "(Cp)*, 7 in the cell, or 3.9 a nm²", "abbreviations": {"Cp": "cyclopentadienyl, C5H5"}, "face": "C54-TiSi₂(111)", "about": "Part of a network of reactions for the thermal atomic layer deposition of TiSi2 on itself. The slab was cut from the crystal at rev-vdW-DF2's lattice (a = 4.805, b = 8.267, c = 8.541 Å), and is 6.9 Å thick, with its lowest 42% of atoms held and Si outermost. In rev-vdW-DF2 it had the lowest surface energy of 26 endings of 9 low-index faces that aren't polar, each in its smallest cell, at chemical potentials midway between those of the film's equilibria with its two neighbouring solids. In rev-vdW-DF2's tests of this slab with Cl, CO and an adatom, a finer k-mesh than the energies' moved an energy of adsorption by up to 0.01 eV (1.1%), a wider cell (where the site was the same) by 0.006 eV (0.5%), and more held layers by 0.04 eV (3.5%), where the percentages are of those energies' mean size. The film is taken to be this form of the crystal, though it may grow in another, or be amorphous.", "method": "Plane-wave PAW DFT in our DFT code. rev-vdW-DF2 made the structures and vibrations, from starts that learned potentials proposed, and r²SCAN+rVV10, optB88-vdW and RPBE are single points on those structures. optB88-vdW is close kin to rev-vdW-DF2, so their agreement shows little. RPBE has no dispersion, so it binds large fragments too weakly, to the slab and to each other. A star marks what is adsorbed. Energies are electronic, with no zero-point energy unless they say so. PET-MAD ran with D3 dispersion. The slab is Ti32Si64, with its lowest 40 atoms held, in a cell of 1.82 nm² by 25 Å, with a dipole correction. Its k-mesh is 2×2 shifted for structures and 2×2 shifted for energies, which are extrapolated from a Gaussian smearing of 0.2 eV. Each energy had a search for lower electronic states. rev-vdW-DF2's also tested for a magnet, and the other methods have spin only where it found one. In a bond or a structure the slab's atoms are marked (s) and the layer's (l), and z is from the slab's highest atom under the layer alone. Atoms count as bonded within 1.22 times the sum of their covalent radii plus 0.1 Å, and hollows of different stacking aren't told apart. Wavenumbers are with the slab held still, so by the reduced mass the stretch of a bond to one of its atoms is too low, by up to about half where that atom is much the lighter. The layer is held still too, so the stretch of a heavy atom's bond to one of its light atoms can be several times too low. The layer's copies are spectators, and whatever the equation names is added to them. Every structure has that same count, which stay whole on the slab but are arranged anew, and its energy is taken against the layer alone, as its own search arranged it, which needn't be the lowest way. What is added can squeeze the spectators into the rest of a small cell, which can cost more than on a wide face at this coverage. Only a metal atom that is added, bare or in a complex, may bond to spectators, and not if one of its ligands is their like. Any other bond to one counts as another species, and so as another step. Whether such a layer would form, or last at a process's temperature, isn't tested here.", "the_layer_alone_in_rev-vdW-DF2": {"copies_by_their_bonds": {"C to 1 Si": 6, "C to 1 Si and 1 Ti; H to 1 Ti": 1}}, "known_errors": ["Against 9 binding energies of H, O and small molecules on Ru, Rh and Ir, derived from measurements, the mean absolute error was 0.33 eV (29% of the mean size) in rev-vdW-DF2, 0.49 (43%) in r²SCAN+rVV10, 0.33 (29%) in optB88-vdW and 0.29 (25%) in RPBE. In rev-vdW-DF2, all of them were too strong. RPBE's error is mostly that of NH₃ and two alkanes, which it binds too weakly or not at all. In rev-vdW-DF2, 7 differences between them of over 0.2 eV (0.61 on average) were 25% off, and 100% had the right sign. So rev-vdW-DF2 missed our pass mark (0.2 eV and 25%, with differences under 50% off and 85% right in sign). Trends between faces are barely tested. No measured case had a halogen, a precursor or a large ligand, or was on Mo or a compound.", "That check is of clean faces. Among spectators only two values were checked, water's binding among O on Ru and CO's barrier to burning among O on Rh (with 0.44 of a layer, against the measured 0.5), and the mean absolute error was 0.18 eV (20% of the mean size) in rev-vdW-DF2, 0.33 (37%) in r²SCAN+rVV10, 0.18 (21%) in optB88-vdW and 0.27 (30%) in RPBE. These are too few for a pass.", "A lower arrangement may exist. A fragment that is no step's reactant has seldom had such a start.", "Of 161 random states and tops on covered faces, a search twice as long from another seed found one lower by over 0.1 eV for 29 (18%), by 1.12 eV at most, and only a higher one for 25. It found one for 1 of the 2 that had none.", "In 14 random cases with no spin in the narrower cells, VASP's r²SCAN+rVV10 gave the saddles' heights over their two ends within 0.008 eV of this program's on average (1.0% of their mean size), and 0.04 eV at worst."], "search": "The learned potential PET-MAD relaxed 72 starts, and then 48 changes to the lowest. Some were set aside, as it bonded to a spectator (12 starts); a spectator rose out of contact with the slab (7 starts); one of the slab's atoms left its site (4 starts). Another learned potential relaxed the lowest again. DFT relaxed 4 of the proposed structures.", "reaction": "Cl(g) → Cl*", "its_energy_eV": {"covered": {"rev-vdW-DF2": -3.42, "r²SCAN+rVV10": -3.33, "optB88-vdW": -3.4, "RPBE": -2.7, "range": "0.72 eV, 22% of their mean size (0.09 eV without RPBE)", "signs": "agree"}, "clean": {"rev-vdW-DF2": -3.3, "r²SCAN+rVV10": -3.32, "optB88-vdW": -3.25, "RPBE": -2.87}}, "rise_from_the_clean_face_eV": {"rev-vdW-DF2": -0.12, "r²SCAN+rVV10": -0.02, "optB88-vdW": -0.15, "RPBE": 0.17, "range": "0.32 eV, 278% of their mean size (0.13 eV without RPBE)", "signs": "differ, but only by RPBE's"}, "in_rev-vdW-DF2": {"bonded": "Cl to 1 Si and 2 Ti", "bonded_on_the_clean_face": "Cl to 1 Si and 1 Ti", "bonds_to_the_slab_Å": {"Cl1–Si(s)": [2.39], "Cl1–Ti(s)": [2.46, 2.74]}, "bader_charge_e": -0.7, "work_function_eV": {"the_layer_alone": 4.3, "with_it": 4.31}, "wavenumbers_cm-1": "163 198 236", "to_the_nearest_spectators_Å": ["Cl1–H(l) 2.58", "Cl1–C(l) 3.06", "Cl1–C(l) 3.24"], "structure_Å": "Cl1 0.00 0.00 0.42; Ti(s) -0.44 1.41 -1.88; Ti(s) 1.56 -0.88 -1.26; Si(s) -0.87 -2.20 0.10; H(l) -2.16 0.81 1.56; C(l) 0.84 -2.11 2.48; C(l) 0.90 2.33 2.49"}, "notes": ["Some of the clean face's values are from a cell of another width."], "notes_on_the_results": {"doubts": ["Cl*, with the layer, moves an atom of the slab by about 1.1 Å, so it doesn't simply lie on the face as that was cut."]}, "run_times": ["a search for a fragment's layers with the learned potential PET-MAD (216 atoms): 9,488 s on 16 vCPUs (AMD EPYC).", "anneals by molecular dynamics, and relaxations with a learned potential, and not DFT (166 atoms): 108 s on one shared H100.", "relaxations with a learned potential, and not DFT, 2 runs (166 to 167 atoms): 2 to 3 s each on one shared H100.", "rev-vdW-DF2 relaxation of a slab in our DFT code, 9 runs (166 to 167 atoms): 303 to 1,123 s each on 16 vCPUs (AMD EPYC, Intel Xeon).", "rev-vdW-DF2 single point on a slab in our DFT code, with a search for lower electronic states, 3 runs (166 to 167 atoms): 70 to 288 s each on 16 vCPUs (AMD EPYC).", "a search for a fragment's poses with the learned potential PET-MAD (97 atoms): 77 s on 16 vCPUs (AMD EPYC).", "a search for a fragment's poses among spectators with the learned potential PET-MAD (167 atoms): 1,352 s on 16 vCPUs (AMD EPYC).", "r²SCAN+rVV10 single point on a slab in our DFT code, with a search for lower electronic states, 2 runs (166 to 167 atoms): 147 to 195 s each on 16 vCPUs (AMD EPYC, Intel Xeon).", "optB88-vdW single point on a slab in our DFT code, with a search for lower electronic states, 2 runs (166 to 167 atoms): 44 to 167 s each on 16 vCPUs (AMD EPYC, Intel Xeon).", "RPBE single point on a slab in our DFT code, with a search for lower electronic states, 2 runs (166 to 167 atoms): 40 to 64 s each on 16 vCPUs (AMD EPYC, Intel Xeon).", "rev-vdW-DF2 force constants of an adsorbate by finite differences in our DFT code (167 atoms): 144 s on 16 vCPUs (AMD EPYC)."]}